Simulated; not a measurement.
{"formula": "Ba2AgCo3F12", "space_group": "C2/m", "property": "magnetic ground state among collinear orders", "method": {"name": "r²SCAN+U (U = 2.3 eV on Co)", "program": "dft", "known_error": "On oxides and halides with a U in our tests, it told rightly whether a magnet has a net moment or is an antiferromagnet in 158 of 184, missed measured ordered moments by 0.3 μB on average, and gave an order to 10 of 11 that really have none. Its competing phases and elements may have used any of our builds. Put on one zero, their energies agreed within 0.13 meV per atom in nine of ten, but about one magnetic run in fifty ended in another state."}, "notes": ["The moments are spins alone, and a site's is that within a sphere whose radius is about 0.4 of its atom's shortest bond.", "A label such as Co2 counts that element's sites, in the structure's order.", "In our tests on five chlorides and bromides, the gap in r²SCAN with a U was up to 1.5 eV too narrow. We have tested no fluoride, whose gap may be several eV too narrow.", "With a U, an order of the d orbitals can distort a crystal far more than it really does."], "caution": "Some of these results are doubtful; see the notes after them.", "values": {"magnetic_order": "ferrimagnetic", "kind_of_order_is_decided_in_this_method": false, "net_moment_μB_per_formula_unit": 2.0, "magnetisation_T": 0.092, "site_moments_μB": {"Co2": 2.64, "Co1": -3.06, "F1": -0.15, "F3": -0.05, "F2": 0.05}, "list_of_orders": [{"order": "the ground state's order (spins opposed in all of the Co1–Co2 pairs at 3.55 Å and all at 6.00 Å)", "energy_meV_per_magnetic_atom": -16.1}, {"order": "spins opposed in all of the Co1–Co2 pairs at 3.55 Å and none at 6.00 Å", "energy_meV_per_magnetic_atom": -15.8}, {"order": "spins opposed in half of the Co1–Co2 pairs at 3.55 Å, half at 6.00 Å and all of the Co2–Co2 pairs at 6.21 Å", "energy_meV_per_magnetic_atom": -11.4}, {"order": "parallel spins", "energy_meV_per_magnetic_atom": 0}]}, "structure": {"cell": {"a": 12.172, "b": 7.33, "c": 6.726, "beta": 122.23}, "sites": [["Ag", "2a", 0, 0, 0], ["Ba", "4i", 0.3675, 0, 0.1563], ["Co", "2c", 0, 0, 0.5], ["Co", "4f", 0.25, 0.25, 0.5], ["F", "4i", 0.1578, 0, 0.7674], ["F", "4i", 0.3325, 0, 0.5492], ["F", "8j", 0.0534, 0.1959, 0.3715], ["F", "8j", 0.1883, 0.2183, 0.1546]], "relaxed_in": "r²SCAN+U (U = 2.3 eV on Co)", "starting_structure": "a calculated one from the Alexandria database"}, "ground_state": {"method": "r²SCAN+U", "program": "dft", "energy_above_hull_meV_per_atom": 51}, "notes_on_the_results": {"notes": ["By their coarse meshes of k-points, the list's energies can be several meV off.", "The crystal's relaxation moved far from the starting structure.", "The crystal's relaxation began in space group R-3m with 18 atoms in the primitive cell, and didn't keep that symmetry.", "The magnetic order is undecided, since the lowest states are too close to rank with confidence. One of them has opposed spins and no net moment, and the values are for another. Spins are opposed in all of the Co1–Co2 pairs at 3.55 Å and in none of the Co2–Co2 pairs at 3.66 Å.", "This is the lowest state found from 16 collinear starts. The list's distances and energies, per Co, are from rougher runs with fewer k-points, on the structure relaxed from parallel spins. With the full k-points, and relaxed only where that promised a gain, this state lies 16.1 meV per Co below parallel spins. Relaxing this order promised next to no gain, so its structure is the one to which the parallel start relaxed. The list leaves out further states, from −11.4 up.", "The electrons with a U may settle in several states, and this is the lowest that a search found in this cell. The orbitals with a U have less symmetry than the starting structure, and the atoms were free to follow."]}}